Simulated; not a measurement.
{"formula": "Ti2Se3", "space_group": "R-3c", "property": "magnetic ground state among collinear orders", "method": {"name": "r²SCAN", "program": "dft", "known_error": "On metals with no moment on V to Ni or in an f shell in our tests, it told rightly whether a magnet has a net moment or is an antiferromagnet in 4 of 7, gave moments to 7 of 18 that have no magnetic order, and made weak magnets' moments several times too large. Its competing phases and elements may have used any of our builds. Put on one zero, their energies agreed within 0.13 meV per atom in nine of ten, but about one magnetic run in fifty ended in another state."}, "notes": ["The moments are spins alone, and a site's is that within a sphere whose radius is about 0.4 of its atom's shortest bond.", "The polarisation is averaged over about 0.1 eV.", "Without a U, r²SCAN can turn an insulating sulfide or selenide with moments into a metal, as r²SCAN did GaV₄S₈ in our tests, though most such metals had no gap in HSE06 either.", "r²SCAN can give a metal moments that are too large, or that the real one lacks, and can choose the wrong order."], "caution": "Some of these results are doubtful; see the notes after them.", "structure": {"cell": {"a": 6.331, "c": 18.106}, "sites": [["Ti", "12c", 0, 0, 0.1636], ["Se", "18e", 0.3305, 0, 0.25]], "relaxed_in": "r²SCAN", "starting_structure": "a calculated one from the Alexandria database"}, "values": {"magnetic_order": "ferromagnetic", "kind_of_order_is_decided_in_this_method": true, "net_moment_μB_per_formula_unit": 2.0, "magnetisation_T": 0.22, "site_moments_μB": {"Ti": 0.87, "Se": -0.08}, "spin_polarisation_at_fermi_level_percent": 100, "whole_band_gap_of_the_insulating_spin_eV": 0.92, "list_of_orders": [{"order": "parallel spins", "energy_meV_per_magnetic_atom": 0}, {"order": "spins opposed in none of the Ti–Ti pairs at 3.13 Å, 1/3 at 3.66 Å, 1/3 at 4.67 Å and 1/3 at 4.74 Å", "energy_meV_per_magnetic_atom": 47}, {"order": "spins opposed in all of the Ti–Ti pairs at 3.13 Å, none at 3.66 Å, all at 4.67 Å and all at 4.74 Å (0.4 μB on Ti)", "energy_meV_per_magnetic_atom": 59}, {"order": "spins opposed in all of the Ti–Ti pairs at 3.13 Å, 1/3 at 3.66 Å, 1/3 at 4.67 Å and 2/3 at 4.74 Å (0.4 μB on Ti)", "energy_meV_per_magnetic_atom": 61}]}, "ground_state": {"method": "r²SCAN", "program": "dft", "energy_above_hull_meV_per_atom": 51}, "notes_on_the_results": {"notes": ["By their coarse meshes of k-points, the list's energies can be several meV off.", "The crystal lies 51 meV per atom above another structure of this formula, one from OQMD in space group P2_1/m.", "This is the lowest state found from 11 collinear starts. The list's distances and energies, per Ti, are from rougher runs with fewer k-points, on the structure relaxed from parallel spins. With the two compared states relaxed and with the full k-points, the best other state (spins opposed in none of the pairs at 3.13 Å, all at 3.66 Å, none at 4.67 Å and all at 4.74 Å) lies 19.7 meV per Ti higher. The list leaves out further states, from +61 up.", "The best other state, which lay at +71 meV per Ti in the rougher runs, has relaxed into a structure that differs from the ground state's by a strain of up to 3.1% and shifts of up to 0.12 Å. A start with parallel spins that is relaxed from there falls into another state of its spins, and reaches no clearly lower form.", "The Ti ions lie on a symmetry axis and, by a rough count from the net moment, may have their d level partly filled, and no run started from a Jahn–Teller distortion that alternates from ion to ion. So r²SCAN could have missed a gap that needs such a distortion, or an order of the orbitals or charges.", "It is a half-metal, with its gap in the minority spin."]}}